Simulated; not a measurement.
{"formula": "CoS", "space_group": "P4/m", "property": "relaxed structure and formation energy", "method": {"name": "r²SCAN", "program": "dft", "known_error": "On compounds other than oxides and halides in our tests, it missed measured formation enthalpies by 0.06 eV per atom and volumes by 1.6% on average. Its competing phases and elements may have used any of our builds. Put on one zero, their energies agreed within 0.13 meV per atom in nine of ten, but about one magnetic run in fifty ended in another state."}, "notes": ["A learned potential took the relaxation's first steps, and DFT finished it. No distortion of lower symmetry was looked for, except any that an order of spins or orbitals brings, so the crystal may be unstable against one.", "The hull is built from a list of measured and predicted phases of these elements, in the same method. Most of those were relaxed by a learned potential and then loosely by DFT, which in a few left the potential's cell as it was.", "In our tests the cohesive energies of 22 transition metals missed by 0.4 eV per atom on average, and a compound carries its elements' errors in proportion.", "A label such as Co1 counts that element's sites, in the structure's order.", "Its gap is called direct or indirect in the zone of the magnetic cell, which is twice as large as the crystal's primitive cell and folds its bands.", "r²SCAN's large moments can open a gap in a chalcogenide or pnictide of Fe, Co or Ni that is really a metal, as FeSe is, though a real gap may also be over twice as wide.", "r²SCAN can choose the wrong magnetic order, or give one to a crystal that really has none."], "caution": "Some of these results are doubtful; see the notes after them.", "structure": {"cell": {"a": 9.886, "c": 3.701}, "sites": [["Co", "4j", 0.0714, 0.3827, 0], ["Co", "4k", 0.1174, 0.714, 0.5], ["S", "4j", 0.1619, 0.59, 0], ["S", "4k", 0.1106, 0.2594, 0.5]], "relaxed_in": "r²SCAN", "before_relaxation": {"source": "a calculated one from the Alexandria database", "space_group": "P4/m", "cell": {"a": 9.417, "c": 3.511}, "sites": [["Co", "4j", 0.0656, 0.3814, 0], ["Co", "4k", 0.1083, 0.7108, 0.5], ["S", "4j", 0.161, 0.5878, 0], ["S", "4k", 0.1229, 0.2613, 0.5]]}}, "values": {"formation_energy_eV_per_atom": -0.363, "energy_above_hull_meV_per_atom": 147, "cohesive_energy_eV_per_atom": 4.2, "band_gap_eV": 0.61, "gap_is_direct": true, "least_direct_gap_eV": 0.61, "density_g_per_cm3": 3.34, "volume_Å3_per_atom": 22.6, "magnetic_order": "antiferromagnetic", "kind_of_order_is_decided_in_this_method": true, "net_moment_μB_per_formula_unit": 0.0, "dimensions_of_bonding": 3, "is_polar": false, "nearest_neighbours_Å": {"Co–S": 2.23}, "neighbours": {"Co1": "4 S (1 at 2.24, 2 at 2.25 and 1 at 2.32 Å) and 3 Co (1 at 2.71 and 2 at 2.80 Å) [CoS₄ tetrahedron, angles 104 to 115°]", "Co2": "4 S (1 at 2.23, 2 at 2.26 and 1 at 2.27 Å) and 2 Co at 2.80 Å [CoS₄ tetrahedron, angles 105 to 122°]", "S1": "4 Co (1 at 2.24, 2 at 2.26 and 1 at 2.32 Å)", "S2": "4 Co (1 at 2.23, 2 at 2.25 and 1 at 2.27 Å)"}, "lowest_mixture_of_other_formulas": [{"formula": "Co3S4", "space_group": "Fd-3m", "share_of_atoms": 0.875, "formation_energy_eV_per_atom": -0.541, "structure_is_from": "the Materials Project"}, {"formula": "Co", "share_of_atoms": 0.125}], "energy_above_that_mixture_meV_per_atom": 110}, "measured": ["Measured on CoS (P63/mmc): cohesive energy 4.1 eV per atom.", "Measured on CoS (P63/mmc): cohesive energy 805 kJ/mol (heats of formation).", "Measured on CoS (P63/mmc): density 5.45 g/cm³ (sulfur-rich CoS1+x, x = 0.04-0.13).", "Measured on CoS (amorphous): density 5.45 g/cm³.", "Measured on CoS (P63/mmc): density 5.95 g/cm³.", "Measured on CoS (α): formation enthalpy -19.3 kcal/mol (298 K).", "Measured on CoS (P63/mmc): formation enthalpy -80.8 kJ/mol (298 K).", "Measured on CoS (hexagonal, P63/mmc): formation enthalpy -85 kJ/mol.", "Measured on CoS (P63/mmc): volume 12.66 Å³/atom (diffraction)."], "notes_on_the_results": {"notes": ["Through its 4 S, Co1 shares edges with 3 Co, and corners with 6 Co (Co–S–Co 111 to 118°). Through its 4 S, Co2 shares edges with 2 Co, and corners with 8 Co (Co–S–Co 110 to 148°).", "The formation energy is relative to ferromagnetic fcc Co (lower in r²SCAN than its usual form) and orthorhombic S₈.", "The crystal lies 147 meV per atom above another structure of this formula, one from our own calculations in space group F-43m. That structure has a formation energy of −0.510 eV per atom and 17.7 Å³ per atom, and is listed with 2 atoms in its primitive cell. On its own mesh of k-points, that structure's gap is 0.8 eV in r²SCAN (a full calculation may find another magnetic order, and a gap that differs by about 1 eV).", "Another structure of this formula, one from the Materials Project in space group P6_3/mmc, lies 8 meV per atom below the crystal.", "In its magnetic order, a distortion shifts atoms by up to 0.04 Å, which is averaged out in the structure that is given. Before that averaging, Co1 has 4 S at 2.23 to 2.32 Å."]}, "run_times": {"relaxation_and_ground_state": ["The learned potential PET-OMat, first guess at the structure, which DFT may not use (16 atoms): 8 s on 4 vCPUs (AMD EPYC).", "r²SCAN single point (16 atoms, 32 k-points, spin-polarised): 6.4 min on 4 vCPUs (Intel Xeon).", "r²SCAN single point, 2 runs (16 atoms, spin-polarised, light settings): 36 s (112 k-points) and 3.4 min (126 k-points) on 16 vCPUs (Intel Xeon).", "r²SCAN relaxation, 12 runs: from 14 s (16 atoms, 112 k-points, 6 steps) to 8.3 min (32 atoms, 90 k-points, spin-polarised, 5 steps) on 16 vCPUs, summing to 37 min.", "r²SCAN single point (16 atoms, 126 k-points, light settings): 24 s on 4 vCPUs (Intel Xeon).", "r²SCAN single point, 75 runs (spin-polarised): from 7 s (16 atoms, 112 k-points, light settings) to 94 s (32 atoms, 72 k-points, light settings) on 16 vCPUs, summing to 50 min.", "r²SCAN single point with band energies, 3 runs (32 atoms, 81 k-points, spin-polarised): from 62 s (bands at 15 k-points) to 2.5 min (bands at 38 k-points) on 16 vCPUs (Intel Xeon), summing to 5.8 min.", "Together these used 26 vCPU-hours."]}}